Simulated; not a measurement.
{"formula": "Ti45Se16", "space_group": "C2/m", "property": "orbital make-up of the electronic states", "method": {"name": "r²SCAN, with Löwdin's projections of the states", "program": "our DFT code", "known_error": "In our tests on 61 crystals, our DFT code and VASP agreed within 0.05 eV on a centre and 1 point on a share nine times in ten, but another choice of orbitals often changes a share by 10 to 60% of itself, and typically moves a centre by 0.1 eV, or by 0.3 for an early metal's d and 0.7 for a metal's p."}, "notes": ["Our DFT code projects the states on free atoms' orbitals, made orthogonal by Löwdin's method, and our own script averages over energy, so counts and shares are approximate.", "A shell's centre is the mean energy of the middle 80% of its filled states, over all its element's atoms, and its marks are the means around their 10% and 90% points. Its count includes its share of the bonds, so a formally empty shell has one too.", "Energies are from the Fermi level, and states are counted down to −17 eV. A shell may have gaps between its marks, so its centre is a mean and needn't be a level. Weight in a distant band can pull a mark far out, and the centre too.", "Densities of states are of both spins, and are converged to about 5%, except beside narrow peaks and in dips. Those at the Fermi level are averaged over about 0.1 eV, so beside a steep edge they take in its tail.", "The rest of the states lies in shells that aren't named, such as most elements' outer s, or in no orbital, as between the atoms. Most metals' empty p shells aren't projected on, so their neighbours' counts and shares take in part of that weight.", "These states are calculated without spin–orbit coupling, which would split Se 4p.", "The remaining notes are on the crystal's structure and ground state.", "r²SCAN can give a metal moments that are too large, or that the real one lacks, and can choose the wrong order."], "structure": {"cell": {"a": 35.448, "b": 3.451, "c": 16.431, "beta": 91.44}, "sites": [["Ti", "2a", 0, 0, 0], ["Ti", "4i", 0.0068, 0, 0.7043], ["Ti", "4i", 0.0375, 0, 0.5444], ["Ti", "4i", 0.0869, 0, 0.9487], ["Ti", "4i", 0.088, 0, 0.3728], ["Ti", "4i", 0.1031, 0, 0.1628], ["Ti", "4i", 0.1339, 0, 0.5646], ["Ti", "4i", 0.1796, 0, 0.2942], ["Ti", "4i", 0.1865, 0, 0.7507], ["Ti", "4i", 0.2166, 0, 0.4805], ["Ti", "4i", 0.2201, 0, 0.0142], ["Ti", "4i", 0.2642, 0, 0.6377], ["Ti", "4i", 0.2722, 0, 0.8434], ["Ti", "4i", 0.2899, 0, 0.1163], ["Ti", "4i", 0.2997, 0, 0.4021], ["Ti", "4i", 0.3432, 0, 0.5695], ["Ti", "4i", 0.3564, 0, 0.9707], ["Ti", "4i", 0.3783, 0, 0.1689], ["Ti", "4i", 0.4325, 0, 0.3341], ["Ti", "4i", 0.4404, 0, 0.9415], ["Ti", "4i", 0.4476, 0, 0.7479], ["Ti", "4i", 0.4713, 0, 0.1311], ["Ti", "4i", 0.4794, 0, 0.5909], ["Se", "4i", 0.027, 0, 0.1497], ["Se", "4i", 0.0702, 0, 0.7891], ["Se", "4i", 0.1594, 0, 0.9141], ["Se", "4i", 0.1736, 0, 0.135], ["Se", "4i", 0.2585, 0, 0.2591], ["Se", "4i", 0.3605, 0, 0.3173], ["Se", "4i", 0.3755, 0, 0.7186], ["Se", "4i", 0.4125, 0, 0.5045]], "relaxed_in": "r²SCAN", "starting_structure": "a calculated one from the Materials Project"}, "values": {"filled_shells": {"Ti 3d": {"electrons_per_atom": 3.0, "centre_eV": -1.41, "lower_mark_eV": -4.9, "upper_mark_eV": -0.3}, "Se 4p": {"electrons_per_atom": 4.5, "centre_eV": -5.74, "lower_mark_eV": -7.1, "upper_mark_eV": -3.8}}, "states_at_the_fermi_level_per_eV_per_atom": 0.71, "mean_states_per_eV_per_atom_in_ranges_from_the_fermi_level": {"−1.5 to 0 eV": 1.05, "−0.3 to 0 eV": 0.81, "0 to 0.3 eV": 0.73, "0 to 1.5 eV": 0.89}, "shares_at_the_fermi_level_percent": {"Ti 3d": 92, "Se 4p": 1, "the rest": 7}, "states_at_the_fermi_level_per_eV_per_atom_of_its_element": {"Ti 3d": 0.89, "Se 4p": 0.035}}, "ground_state": {"method": "r²SCAN", "program": "our DFT code", "energy_above_hull_meV_per_atom": 0, "magnetic_order": "antiferromagnetic"}, "notes_on_the_results": {"notes": ["Within 1.5 eV of the Fermi level the density of states, per eV and atom and averaged over about 0.1 eV, is highest (1.27) at the upper end of that range. Within 1.5 eV of the Fermi level it is lowest (0.71) at +0.05 eV."]}, "run_times": {"this_property": ["Our DFT code, r²SCAN single point with density of states (61 atoms, 300 k-points, 1,444-point k-mesh for the density of states, spin-polarised): 5.1 h on 32 vCPUs (Intel Xeon)."]}}